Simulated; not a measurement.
{"formula": "CsSrVF6", "space_group": "Imma", "property": "altermagnetism and spin splitting", "method": {"name": "r²SCAN+U (U = 1 eV on V)", "program": "dft", "known_error": "Its classing of a given order agreed with a second analysis for all 137 antiferromagnets in our tests, and r²SCAN overstated the largest splitting by 40% in the one metal that we set against photoemission (Yang et al., arXiv:2405.12575)."}, "notes": ["These values belong to the calculated collinear order, which may well not be the real one, and another order would have others.", "The remaining notes are on the crystal's structure and ground state.", "In our tests on five chlorides and bromides, the gap in r²SCAN with a U was up to 1.5 eV too narrow. We have tested no fluoride, whose gap may be several eV too narrow.", "r²SCAN+U can choose the wrong magnetic order, or give one to a crystal that really has none."], "caution": "Some of these results are doubtful; see the notes after them.", "structure": {"cell": {"a": 7.609, "b": 8.053, "c": 10.357}, "sites": [["Cs", "4e", 0, 0.25, 0.5994], ["Sr", "4a", 0, 0, 0], ["V", "4c", 0.25, 0.25, 0.25], ["F", "4e", 0, 0.25, 0.1874], ["F", "4e", 0, 0.25, 0.8833], ["F", "16j", 0.2216, 0.0819, 0.3787]], "relaxed_in": "r²SCAN+U (U = 1 eV on V)", "starting_structure": "a calculated one from the Alexandria database"}, "values": {"is_altermagnet": true, "largest_spin_moment_within_a_sphere_μB": 1.52, "wave_type": "d", "mean_splitting_in_the_top_1_eV_of_filled_states_eV": 0.014, "mean_splitting_in_the_bottom_1_eV_of_empty_states_eV": 0.007, "largest_splitting_in_those_filled_states_eV": 0.056, "is_clearly_below_other_sorts_of_order": false, "best_other_order_less_best_altermagnet_meV_per_magnetic_atom": 0.0}, "ground_state": {"method": "r²SCAN+U", "program": "dft", "energy_above_hull_meV_per_atom": 18, "magnetic_order": "antiferromagnetic"}, "notes_on_the_results": {"notes": ["In the calculated order, spins are opposed in all of the V–V pairs at 3.80 Å. The real crystal's pattern can be another.", "It is an altermagnet, of d-wave type. No translation or inversion takes one spin's atoms to the other's, but a twofold rotation does. So the two spins' bands are split, with a sign that changes across two surfaces through Γ. Of the orders that were searched, the best that isn't an altermagnet lies within 0.5 meV per V of it, which is too close to rank. That compares the best order of each sort on the structure and k-points of the search's rougher runs, and so leaves out what each gains by relaxing. An order that alternates from cell to cell is no altermagnet. For each of the 4 distinct ways to double the cell, the one that is most like this order was also run, with no atom moved from this order's own relaxed structure. The lowest of those, which alternates across the (011) planes, lies within 0.5 meV per V of it, which is too close to rank. The energy that is given for the best other order counts the lowest of the doubled cells too.", "The splittings leave out spin–orbit coupling, and are between each band and the same band of the other spin at its k-point. A mean splitting is over a mesh of 251 k-points that is skewed to keep off the planes where symmetry allows no splitting. The largest splitting found in the top 1 eV of the filled states is 0.056 eV, between −0.06 and 0.00 eV from the valence top, at the zone-boundary point k = (0.5, 0, 0.5). Bands are paired in order of energy, which understates a splitting where they cross. Here k is in the reciprocal axes of the conventional cell."]}, "run_times": {"this_property": ["r²SCAN+U single point with band energies (18 atoms, 5×5×5 k-mesh, bands at 125 k-points, spin-polarised): 41 s on 16 vCPUs (Intel Xeon).", "r²SCAN+U single point, 5 runs (spin-polarised): from 17 s (18 atoms, 4×4×4 k-mesh) to 47 s (36 atoms, 32 k-points) on 16 vCPUs (Intel Xeon), summing to 2.8 min.", "Together these used 55 vCPU-minutes."]}}